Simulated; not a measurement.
{"formula": "AgIn2Sn", "space_group": "P-3m1", "property": "relaxed structure and formation energy", "method": {"name": "r²SCAN", "program": "dft", "known_error": "On alloys and other crystals with few anions or none in our tests, it missed measured formation enthalpies by 0.05 eV per atom and volumes by 1.5% on average. Its competing phases and elements may have used any of our builds. Put on one zero, their energies agreed within 0.13 meV per atom in nine of ten, but about one magnetic run in fifty ended in another state."}, "notes": ["A learned potential took the relaxation's first steps, and DFT finished it. No distortion of lower symmetry was looked for, except any that an order of spins or orbitals brings, so the crystal may be unstable against one.", "The values with spin–orbit coupling rest on a further run, with no atom moved. All the others leave it out.", "The hull is built from a list of measured and predicted phases of these elements, in the same method. Most of those were relaxed by a learned potential and then loosely by DFT, which in a few left the potential's cell as it was.", "In our tests the cohesive energies of 22 transition metals missed by 0.4 eV per atom on average, and a compound carries its elements' errors in proportion.", "The states at the Fermi level are averaged over about 0.1 eV.", "The formation energy is relative to fcc Ag, tetragonal In and grey Sn.", "Our list of phases has no other structure of this formula, so none was compared.", "r²SCAN puts grey tin, the reference for Sn, about 0.1 eV per atom too far below white tin, the metal (against the real difference in Mehl et al., arXiv:2010.07168). So a metal's formation energy can be about 0.1 eV too high for each Sn atom, as our fit to measured intermetallics also finds, with a wide scatter. That changes its energy above the hull only where elemental Sn is a competing phase."], "values": {"formation_energy_eV_per_atom": 0.048, "energy_above_hull_meV_per_atom": 97, "cohesive_energy_eV_per_atom": 2.68, "band_gap_eV": 0.0, "states_at_fermi_level_per_eV_per_atom": 0.43, "unenhanced_sommerfeld_coefficient_mJ_per_K2_per_mol_of_atoms": 1.02, "density_g_per_cm3": 7.34, "volume_Å3_per_atom": 25.8, "magnetic_order": "none", "formation_energy_with_spin_orbit_eV_per_atom": 0.047, "band_gap_with_spin_orbit_eV": 0.0, "states_at_fermi_level_with_spin_orbit_per_eV_per_atom": 0.43, "dimensions_of_bonding": 3, "is_polar": false, "nearest_neighbours_Å": {"Ag–Sn": 2.85, "Ag–In": 2.92}, "neighbours": {"Ag": "2 Sn at 2.85 Å and 6 In at 2.92 Å", "In": "3 Ag at 2.92 Å, 3 Sn at 3.09 Å and 3 In at 3.62 Å", "Sn": "2 Ag at 2.85 Å and 6 In at 3.09 Å"}, "lowest_mixture_of_other_formulas": [{"formula": "AgIn2", "space_group": "Fm-3m", "share_of_atoms": 0.75, "formation_energy_eV_per_atom": -0.066, "structure_is_by_analogy": true}, {"formula": "Sn", "share_of_atoms": 0.25}], "energy_above_that_mixture_meV_per_atom": 97}, "structure": {"cell": {"a": 4.575, "c": 5.693}, "sites": [["Ag", "1a", 0, 0, 0], ["In", "2d", "1/3", "2/3", 0.2168], ["Sn", "1b", 0, 0, 0.5]], "relaxed_in": "r²SCAN", "before_relaxation": {"source": "a calculated one from the Alexandria database", "space_group": "P-3m1", "cell": {"a": 4.614, "c": 5.783}, "sites": [["Ag", "1a", 0, 0, 0], ["In", "2d", "1/3", "2/3", 0.2163], ["Sn", "1b", 0, 0, 0.5]]}}, "notes_on_the_results": {"notes": ["The AgIn₂ in the mixture lies 19 meV per atom below a measured form, which is in space group I4/mcm (COD 1509415).", "No lower state came from starting with parallel or opposed spins."]}, "run_times": {"relaxation_and_ground_state": ["The learned potential PET-MAD, first guess at the structure, which DFT may not use (4 atoms): 15 s on 4 vCPUs (AMD EPYC).", "r²SCAN single point, 5 runs: from 7 s (4 atoms, 384 k-points, light settings) to 16 s (8 atoms, 192 k-points, spin-polarised, light settings) on 4 vCPUs (Intel Xeon), summing to 58 s.", "r²SCAN single point, 2 runs (8 atoms, 192 k-points, spin-polarised, light settings): 11 to 13 s each on 16 vCPUs (Intel Xeon).", "r²SCAN relaxation (4 atoms, 448 k-points, 4 steps): 16 s on 4 vCPUs (Intel Xeon).", "r²SCAN relaxation (4 atoms, 2,304 k-points, 5 steps): 17 s on 16 vCPUs (Intel Xeon).", "r²SCAN single point with band energies (4 atoms, 525 k-points, bands at 231 k-points): 16 s on 4 vCPUs (Intel Xeon).", "r²SCAN single point with density of states (4 atoms, 1,690 k-points): 48 s on 4 vCPUs (Intel Xeon).", "r²SCAN+SOC single point with density of states (4 atoms, 1,690 k-points): 25 s on 16 vCPUs (Intel Xeon).", "Together these used 28 vCPU-minutes."]}}